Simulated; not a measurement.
{"series": "The ions of TaOₙ(OH), in the gas", "what_changes": "the number of O ligands, n", "about": "These values are gathered from the members' own records, and the series may have further members that aren't given here. A pair of members is compared in the methods that have both. The methods disagree on it if two put it in opposite orders, each by more than any stated margin, and it's otherwise too close to tell if one is within that margin. Signs are counted likewise. A percentage is null where the mean size is within the margin. Agreement between methods doesn't show that they're right.", "quantities": [{"quantity": "the vertical ionisation energy, in eV", "methods_and_checks": ["Single points in PySCF, in a triple-zeta basis with diffuse functions (quadruple zeta for CCSD(T)), on ωB97X-D3(BJ) structures, with a shared spin–orbit shift and, unless the value is vertical, zero-point energy. A member may never have been made. The check that follows covers only the members that are marked as within it. On 24 measured vertical ionisation energies of transition metals' compounds (d⁰ and d¹⁰ halides and oxides, metallocenes and two carbonyls), ωB97M-V is off by a mean of 0.22 eV (2.3%), which passes the limit of 5% that was set beforehand, as do its trends."], "members": [{"member": "Ta(OH)", "note": "In the reference determinant of CCSD(T), Ta(OH) is a mixture of spins (⟨S²⟩ is 2.20, against 2.00 for a pure triplet), which makes CCSD(T) and B2GP-PLYP-D3(BJ) less sure.", "ωB97M-V": 6.98, "PBE0-D3(BJ)": 6.71, "r²SCAN-D4": 6.59, "B2GP-PLYP-D3(BJ)": 6.81, "CCSD(T)": 6.97}, {"member": "TaO(OH)", "note": "In ωB97M-V, TaO(OH) is a mixture of spins (⟨S²⟩ is 0.28, against 0.00 for a pure singlet), and no energy is corrected for that.", "ωB97M-V": 7.77, "PBE0-D3(BJ)": 7.64, "r²SCAN-D4": 7.58, "B2GP-PLYP-D3(BJ)": 7.52, "CCSD(T)": 7.7}, {"member": "TaO2(OH)", "ωB97M-V": 10.37, "PBE0-D3(BJ)": 10.17, "r²SCAN-D4": 10.06, "B2GP-PLYP-D3(BJ)": 10.61, "CCSD(T)": 10.39}], "agreement": {"margin": 0.05, "all methods": {"on_each_member's_sign": {"agree": 3, "disagree": 0}, "on_each_pair's_order": {"agree": 3, "disagree": 0}}, "PBE0-D3(BJ) against ωB97M-V": {"on_each_member's_sign": {"agree": 3, "disagree": 0}, "on_each_pair's_order": {"agree": 3, "disagree": 0}, "mean_difference": -0.2, "mean_absolute_difference_as_percent_of_the_mean_size": 2.4, "mean_absolute_difference_in_changes_between_members_as_percent_of_their_mean_size": 4.1}, "r²SCAN-D4 against ωB97M-V": {"on_each_member's_sign": {"agree": 3, "disagree": 0}, "on_each_pair's_order": {"agree": 3, "disagree": 0}, "mean_difference": -0.297, "mean_absolute_difference_as_percent_of_the_mean_size": 3.5, "mean_absolute_difference_in_changes_between_members_as_percent_of_their_mean_size": 5.9}, "B2GP-PLYP-D3(BJ) against ωB97M-V": {"on_each_member's_sign": {"agree": 3, "disagree": 0}, "on_each_pair's_order": {"agree": 3, "disagree": 0}, "mean_difference": -0.06, "mean_absolute_difference_as_percent_of_the_mean_size": 2.6, "mean_absolute_difference_in_changes_between_members_as_percent_of_their_mean_size": 14.5}, "CCSD(T) against ωB97M-V": {"on_each_member's_sign": {"agree": 3, "disagree": 0}, "on_each_pair's_order": {"agree": 3, "disagree": 0}, "mean_difference": -0.02, "mean_absolute_difference_as_percent_of_the_mean_size": 0.4, "mean_absolute_difference_in_changes_between_members_as_percent_of_their_mean_size": 2.7}}}, {"quantity": "the adiabatic ionisation energy, in eV", "methods_and_checks": ["Single points in PySCF, in a triple-zeta basis with diffuse functions (quadruple zeta for CCSD(T)), on ωB97X-D3(BJ) structures, with a shared spin–orbit shift and, unless the value is vertical, zero-point energy. A member may never have been made. Each ion has the lowest form that any start reached. Other isomers weren't searched for, and may lie lower. The check that follows covers only the members that are marked as within it. On 23 measured adiabatic ionisation energies of transition metals' compounds (small oxides, carbonyls, Cp compounds and three monofluorides), ωB97M-V is off by a mean of 0.22 eV (2.9%), which passes the limit of 5% that was set beforehand, as do its trends."], "members": [{"member": "Ta(OH)", "note": "In the reference determinant of CCSD(T), Ta(OH) is a mixture of spins (⟨S²⟩ is 2.20, against 2.00 for a pure triplet), which makes CCSD(T) and B2GP-PLYP-D3(BJ) less sure. The doublet of Ta(OH)⁺ lies too close to its quartet to be sure of its spin.", "ωB97M-V": 6.95, "PBE0-D3(BJ)": 6.66, "r²SCAN-D4": 6.55, "B2GP-PLYP-D3(BJ)": 6.78, "CCSD(T)": 6.95}, {"member": "TaO(OH)", "note": "In ωB97M-V, TaO(OH) is a mixture of spins (⟨S²⟩ is 0.28, against 0.00 for a pure singlet), and no energy is corrected for that.", "ωB97M-V": 7.65, "PBE0-D3(BJ)": 7.51, "r²SCAN-D4": 7.46, "B2GP-PLYP-D3(BJ)": 7.43, "CCSD(T)": 7.63}, {"member": "TaO2(OH)", "ωB97M-V": 9.94, "PBE0-D3(BJ)": 9.8, "r²SCAN-D4": 9.74, "B2GP-PLYP-D3(BJ)": 10.06, "CCSD(T)": 10.02}], "agreement": {"margin": 0.05, "all methods": {"on_each_member's_sign": {"agree": 3, "disagree": 0}, "on_each_pair's_order": {"agree": 3, "disagree": 0}}, "PBE0-D3(BJ) against ωB97M-V": {"on_each_member's_sign": {"agree": 3, "disagree": 0}, "on_each_pair's_order": {"agree": 3, "disagree": 0}, "mean_difference": -0.19, "mean_absolute_difference_as_percent_of_the_mean_size": 2.3, "mean_absolute_difference_in_changes_between_members_as_percent_of_their_mean_size": 5.0}, "r²SCAN-D4 against ωB97M-V": {"on_each_member's_sign": {"agree": 3, "disagree": 0}, "on_each_pair's_order": {"agree": 3, "disagree": 0}, "mean_difference": -0.263, "mean_absolute_difference_as_percent_of_the_mean_size": 3.2, "mean_absolute_difference_in_changes_between_members_as_percent_of_their_mean_size": 7.0}, "B2GP-PLYP-D3(BJ) against ωB97M-V": {"on_each_member's_sign": {"agree": 3, "disagree": 0}, "on_each_pair's_order": {"agree": 3, "disagree": 0}, "mean_difference": -0.09, "mean_absolute_difference_as_percent_of_the_mean_size": 2.1, "mean_absolute_difference_in_changes_between_members_as_percent_of_their_mean_size": 11.4}, "CCSD(T) against ωB97M-V": {"on_each_member's_sign": {"agree": 3, "disagree": 0}, "on_each_pair's_order": {"agree": 3, "disagree": 0}, "mean_difference": 0.02, "mean_absolute_difference_as_percent_of_the_mean_size": 0.4, "mean_absolute_difference_in_changes_between_members_as_percent_of_their_mean_size": 3.3}}}, {"quantity": "the adiabatic electron affinity, in eV", "methods_and_checks": ["Single points in PySCF, in a triple-zeta basis with diffuse functions (quadruple zeta for CCSD(T)), on ωB97X-D3(BJ) structures, with a shared spin–orbit shift and, unless the value is vertical, zero-point energy. A member may never have been made. Each ion has the lowest form that any start reached. Other isomers weren't searched for, and may lie lower. The check that follows covers only the members that are marked as within it. On 36 measured adiabatic electron affinities of transition metals' compounds (mostly oxides and carbonyls, with only two halides), ωB97M-V is off by a mean of 0.20 eV (9.8%), which passes the limit of 12% that was set beforehand, as do its trends."], "members": [{"member": "Ta(OH)", "note": "In the reference determinant of CCSD(T), Ta(OH) is a mixture of spins (⟨S²⟩ is 2.20, against 2.00 for a pure triplet), which makes CCSD(T) and B2GP-PLYP-D3(BJ) less sure.", "ωB97M-V": 0.44, "PBE0-D3(BJ)": 0.59, "r²SCAN-D4": 0.69, "B2GP-PLYP-D3(BJ)": 0.44, "CCSD(T)": 0.49}, {"member": "TaO(OH)", "note": "In ωB97M-V, TaO(OH) is a mixture of spins (⟨S²⟩ is 0.28, against 0.00 for a pure singlet), and no energy is corrected for that.", "ωB97M-V": 1.2, "PBE0-D3(BJ)": 1.13, "r²SCAN-D4": 1.14, "B2GP-PLYP-D3(BJ)": 1.2, "CCSD(T)": 1.2}, {"member": "TaO2(OH)", "ωB97M-V": 2.35, "PBE0-D3(BJ)": 2.33, "r²SCAN-D4": 2.33, "B2GP-PLYP-D3(BJ)": 2.27, "CCSD(T)": 2.37}], "agreement": {"margin": 0.05, "all methods": {"on_each_member's_sign": {"agree": 3, "disagree": 0}, "on_each_pair's_order": {"agree": 3, "disagree": 0}}, "PBE0-D3(BJ) against ωB97M-V": {"on_each_member's_sign": {"agree": 3, "disagree": 0}, "on_each_pair's_order": {"agree": 3, "disagree": 0}, "mean_difference": 0.02, "mean_absolute_difference_as_percent_of_the_mean_size": 6.0, "mean_absolute_difference_in_changes_between_members_as_percent_of_their_mean_size": 11.5}, "r²SCAN-D4 against ωB97M-V": {"on_each_member's_sign": {"agree": 3, "disagree": 0}, "on_each_pair's_order": {"agree": 3, "disagree": 0}, "mean_difference": 0.0567, "mean_absolute_difference_as_percent_of_the_mean_size": 8.3, "mean_absolute_difference_in_changes_between_members_as_percent_of_their_mean_size": 16.2}, "B2GP-PLYP-D3(BJ) against ωB97M-V": {"on_each_member's_sign": {"agree": 3, "disagree": 0}, "on_each_pair's_order": {"agree": 3, "disagree": 0}, "mean_difference": -0.0267, "mean_absolute_difference_as_percent_of_the_mean_size": 2.0, "mean_absolute_difference_in_changes_between_members_as_percent_of_their_mean_size": 4.2}, "CCSD(T) against ωB97M-V": {"on_each_member's_sign": {"agree": 3, "disagree": 0}, "on_each_pair's_order": {"agree": 3, "disagree": 0}, "mean_difference": 0.0233, "mean_absolute_difference_as_percent_of_the_mean_size": 1.8, "mean_absolute_difference_in_changes_between_members_as_percent_of_their_mean_size": 2.6}}}, {"quantity": "the peak of the total cross section for ionisation by electrons, in Å²", "methods_and_checks": ["The binary-encounter-Bethe (BEB) model, on PySCF's Hartree–Fock orbitals with its threshold moved to DFT's ionisation energy, or on G₀W₀'s levels from ωB97X-D3(BJ). Both have core potentials beyond Ne. On 1 measured peak cross section of a transition metal's compound, BEB on Hartree–Fock's levels is off by 0.30 Å² (2.0%), but that is too few to judge."], "members": [{"member": "Ta(OH)", "note": "In the reference determinant of CCSD(T), Ta(OH) is a mixture of spins (⟨S²⟩ is 2.20, against 2.00 for a pure triplet), which makes CCSD(T) and B2GP-PLYP-D3(BJ) less sure.", "BEB on Hartree–Fock's levels": 7.76, "BEB on G₀W₀'s levels": 9.46}, {"member": "TaO(OH)", "note": "In ωB97M-V, TaO(OH) is a mixture of spins (⟨S²⟩ is 0.28, against 0.00 for a pure singlet), and no energy is corrected for that.", "BEB on Hartree–Fock's levels": 7.95, "BEB on G₀W₀'s levels": 8.99}, {"member": "TaO2(OH)", "BEB on Hartree–Fock's levels": 8.66, "BEB on G₀W₀'s levels": 10.2}], "agreement": {"BEB on G₀W₀'s levels against BEB on Hartree–Fock's levels": {"on_each_member's_sign": {"agree": 3, "disagree": 0}, "on_each_pair's_order": {"agree": 2, "disagree": 1}, "mean_difference": 1.43, "mean_absolute_difference_as_percent_of_the_mean_size": 17.6, "mean_absolute_difference_in_changes_between_members_as_percent_of_their_mean_size": 73.3}}}, {"quantity": "the mean static electronic polarisability, in Å³", "methods_and_checks": ["ωB97M-V without its VV10 term, in PySCF, with all electrons in x2c-TZVPPall and diffuse functions. The polarisability is the electronic part alone, from the dipole in small static fields. The check that follows covers only the members that are marked as within it. On 16 measured polarisabilities (of hydrides, halides, three metallocenes and OsO4), ωB97M-V is off by a mean of 0.31 Å³ (3.6%), which passes the limit of 6% that was set beforehand, as do its trends."], "members": [{"member": "Ta(OH)", "note": "In the reference determinant of CCSD(T), Ta(OH) is a mixture of spins (⟨S²⟩ is 2.20, against 2.00 for a pure triplet), which makes CCSD(T) and B2GP-PLYP-D3(BJ) less sure.", "ωB97M-V": 12.4}, {"member": "TaO(OH)", "note": "In ωB97M-V, TaO(OH) is a mixture of spins (⟨S²⟩ is 0.28, against 0.00 for a pure singlet), and no energy is corrected for that.", "ωB97M-V": 10.2}, {"member": "TaO2(OH)", "ωB97M-V": 6.85}]}]}